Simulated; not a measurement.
{"formula": "BaZnAsF", "space_group": "P4/nmm", "property": "surface energy and band edges", "of": {"face": "(1 0 0)", "termination": "BaZnAsF, with BaZnAsF at 2.12 Å beneath it as cut"}, "method": {"name": "r²SCAN on a slab, with HSE06 for the band edges that are marked so", "program": "dft", "known_error": "In our tests on ten faces, ionisation energies were on average 0.4 eV off in HSE06 and 0.8 in r²SCAN, and up to 1.1 and 1.7 too low (MgO), and seven faces' affinities 0.3 and 0.4 eV off on average, and up to 0.9 and 1.2; the surface energy is untested."}, "notes": ["The cut breaks 9.9 Ba–As (3.46 Å), 4.9 Ba–F (2.63 Å) and 4.9 Zn–As (2.58 Å) bonds per nm², besides 4.9 Zn–Zn (2.99 Å) contacts, for the two new faces together.", "The slab is bare and stoichiometric. A learned potential (PET-OMat) chose its cut and starting positions, from which r²SCAN relaxed it, with its middle held. A reconstruction may have been missed."], "values": {"surface_energy_J_per_m2": 0.64, "ionisation_energy_eV": 3.5, "electron_affinity_eV": 2.91, "ionisation_energy_hse06_eV": 3.7, "electron_affinity_hse06_eV": 2.7, "gap_at_face_eV": 0.59, "tensile_surface_stress_averaged_over_directions_N_per_m": 0.2, "outer_atoms_move_out_from_slab_middle_A": {"Ba": -0.07, "Zn": -0.4, "As": 0.05, "F": 0.14}}, "structure": {"origin_choice": 2, "cell": {"a": 4.234, "c": 9.566}, "sites": [["Ba", "2c", 0.25, 0.25, 0.3366], ["Zn", "2a", 0.75, 0.25, 0], ["As", "2c", 0.25, 0.25, 0.8455], ["F", "2b", 0.75, 0.25, 0.5]], "relaxed_in": "r²SCAN", "starting_structure": "a calculated one from the Materials Project", "slab": {"atoms": 40, "thickness_A": 21.2, "surface_cell": {"a": 4.23, "b": 9.57, "gamma": 90.0}}}, "ground_state": {"method": "r²SCAN", "program": "dft", "energy_above_hull_meV_per_atom": 0, "magnetic_order": "none"}, "notes_on_the_results": {"notes": ["The remaining notes are on the crystal's structure and ground state.", "At its size, the gap in r²SCAN is typically 20 to 40% too narrow, by our tests, and can be under half the real one."]}, "run_times": {"this_property": ["The learned potential PET-OMat, first guess at the structure, which DFT may not use (8 atoms): 12 s on 4 vCPUs (AMD EPYC).", "The learned potential PET-OMat, screening and relaxations of candidate slabs, 3 runs (at most 128 atoms): from 26 s (1 face) to 3.6 min (13 faces) on 16 vCPUs, summing to 4.6 min.", "r²SCAN relaxation in a fixed cell, 8 runs (cell with vacuum): from 16 s (24 atoms, 18 k-points, 4 steps) to 81 s (48 atoms, 12 k-points, 6 steps) on 16 vCPUs (AMD EPYC), summing to 4.7 min.", "r²SCAN single point, 8 runs: from 12 s (8 atoms, 231 k-points) to 50 s (32 atoms, 8 k-points, cell with vacuum) on 4 vCPUs, summing to 4.3 min.", "r²SCAN single point, 7 runs (21 k-points, cell with vacuum): from 13 s (24 atoms) to 40 s (40 atoms) on 16 vCPUs (AMD EPYC), summing to 2.7 min.", "r²SCAN single point with band energies, 4 runs (21 k-points, bands at 21 k-points, cell with vacuum): from 48 s (40 atoms) to 62 s (48 atoms) on 16 vCPUs (AMD EPYC), summing to 3.5 min.", "r²SCAN single point with band energies (8 atoms, 147 k-points, bands at 1 k-point): 12 s on 4 vCPUs (AMD EPYC).", "HSE06 single point (8 atoms, 147 k-points): 17 s on 16 vCPUs (AMD EPYC).", "HSE06 single point, 4 runs (8 k-points, cell with vacuum): from 6.7 min (24 atoms) to 47 min (32 atoms) on 16 vCPUs (AMD EPYC), summing to 88 min.", "Together these used 28 vCPU-hours.", "These runs were for 4 cuts of its faces together."]}}